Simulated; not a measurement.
{"fragment": "CH3CH(CH3)O", "formula": "C3H7O", "face": "Ti₅Si₃(0001)", "about": "Part of a network of reactions for the thermal atomic layer deposition of Ti5Si3 on itself. The slab was cut from the crystal at rev-vdW-DF2's lattice (a = 7.444, c = 5.105 Å), and is 7.7 Å thick, with its lowest 53% of atoms held and Si and Ti outermost. In rev-vdW-DF2 it had the lowest surface energy of 13 endings of 3 low-index faces that aren't polar, each in its smallest cell, at chemical potentials midway between those of the film's equilibria with its two neighbouring solids. It's a magnet in rev-vdW-DF2, with up to 0.3 μB on an atom, and the learned potentials that proposed its structures take no spin. In rev-vdW-DF2's tests of this slab with Cl, CO and an adatom, a finer k-mesh than the energies' moved an energy of adsorption by up to 0.005 eV (0.2%), and more held layers by 0.08 eV (3.8%), where the percentages are of those energies' mean size. The moments lie in the slab's held underside, and the calculated crystal has none. They vary by a few μB a cell with the method and the k-mesh, at little cost in energy. r²SCAN+rVV10 would make the clean slab a stronger magnet, and 10 meV an atom lower than without spin, but that state isn't used.", "method": "Plane-wave PAW DFT. rev-vdW-DF2 made the structures and vibrations, from starts that learned potentials proposed, and r²SCAN+rVV10, optB88-vdW and RPBE are single points on those structures. optB88-vdW is close kin to rev-vdW-DF2, so their agreement shows little, and RPBE has no dispersion, so it binds large fragments too weakly. A star marks what is adsorbed. Each fragment is alone in its cell on a clean face, where a film that grows is crowded and rough. Energies are electronic, with no zero-point energy unless they say so. The slab is Ti54Si36, with its lowest 48 atoms held, in a cell of 1.44 nm² by 25 Å, with a dipole correction. Its k-mesh is 2×2 shifted for structures and 3×3 shifted for energies, which are extrapolated from a Gaussian smearing of 0.2 eV. Each energy had a search for lower electronic states. rev-vdW-DF2's also tested for a magnet, and the other methods have spin only where it found one. Free molecules and solids were relaxed in rev-vdW-DF2 too, in cells and meshes of their own, and each method has one cutoff for them and the slab. Atoms count as bonded within 1.22 times the sum of their covalent radii plus 0.1 Å, and hollows of different stacking aren't told apart. Wavenumbers are with the slab held still, so by the reduced mass the stretch of a bond to one of its atoms is too low, by up to about half where that atom is much the lighter.", "search": "The learned potential PET-MAD relaxed 112 starts, which were made by docking it at random sites. It then tried 64 changes to the lowest. Another learned potential relaxed 144 more starts. DFT relaxed 2 of the proposed structures.", "known_errors": ["Against 9 binding energies of H, O and small molecules on Ru, Rh and Ir, derived from measurements, the mean absolute error was 0.33 eV (29% of the mean size) in rev-vdW-DF2, 0.49 (43%) in r²SCAN+rVV10, 0.33 (29%) in optB88-vdW and 0.29 (25%) in RPBE. In rev-vdW-DF2, all of them were too strong. RPBE's error is mostly that of NH₃ and two alkanes, which it binds too weakly or not at all. In rev-vdW-DF2, 7 differences between them of over 0.2 eV (0.61 on average) were 25% off, and 100% had the right sign. So rev-vdW-DF2 missed our pass mark (0.2 eV and 25%, with differences under 50% off and 85% right in sign). Trends between faces are barely tested. No measured case had a halogen, a precursor or a large ligand, or was on Mo or a compound.", "A random 75 early fragments were searched again, about three times as hard and from another seed. In rev-vdW-DF2 that found a state over 0.1 eV lower (3% of a mean formation energy) in 6 of them, by at most 0.8 eV. The larger ones among them had had about 50 to 65 starts on PET-MAD, where later ones have 112."], "first_starts_that_became_something_else_on_PET-MAD": {"CH3C(CH3)O* + H*": 1}, "formation_energy_eV": {"reaction": "3 CH4(g) + H2O(g) → CH3CH(CH3)O* + 3.5 H2(g)", "rev-vdW-DF2": -0.72, "r²SCAN+rVV10": -0.61, "optB88-vdW": -0.81, "RPBE": 0.94, "range": "1.75 eV, 227% of their mean size (0.20 eV without RPBE)", "signs": "differ, but only by RPBE's"}, "in_rev-vdW-DF2": {"bonded": "O to 3 Ti", "bonds_to_the_slab_Å": {"O11–Ti(s)": [2.09, 2.09, 2.09]}, "own_bonds_Å": {"C1–C5": 1.52, "C5–C7": 1.52, "C5–O11": 1.47}, "bader_charge_e": -0.71, "bader_charges_e": {"C1": -0.02, "C5": 0.44, "C7": -0.02, "O11": -1.21}, "work_function_eV": {"clean": 4.54, "with_it": 3.87}, "d_band_centre_of_the_bonded_atoms_when_clean_eV": 0.95, "moment_of_the_cell_μB": {"clean": 2.07, "with_it": 3.36}, "largest_move_of_a_slab_atom_Å": 0.2, "wavenumbers_cm-1": "58 72 84 174 213 221 231 319 377 487 504 793 882 896 913 1074 1117 1150 1302 1315 1343 1359 1429 1433 1442 1453 2883 2905 2907 2966 2967 3008 3012", "structure_Å": "C1 0.00 0.00 2.87; H2 0.00 0.08 3.96; H3 -0.92 -0.53 2.57; H4 -0.01 1.03 2.46; C5 1.22 -0.76 2.38; H6 2.14 -0.22 2.67; C7 1.28 -2.20 2.86; H8 2.16 -2.72 2.45; H9 0.36 -2.74 2.57; H10 1.35 -2.24 3.96; O11 1.20 -0.77 0.91; Ti(s) 1.20 -2.57 -0.17; Ti(s) -0.36 0.13 -0.17; Ti(s) 2.73 0.11 -0.20"}, "doubts": ["Some of these results are doubtful; see the notes after them."], "notes_on_the_results": {"doubts": ["It has no spin in r²SCAN+rVV10, which would make the slab a stronger magnet. Its energy includes rev-vdW-DF2's change with spin less the clean slab's, of -0.03 eV.", "It had the program's warning on its electronic state: unconfirmed state."]}, "run_times": ["a search for a fragment's poses with the learned potential PET-MAD (101 atoms): 718 s on 16 vCPUs (Intel Xeon).", "relaxations with a learned potential, and not DFT (101 atoms): 38 s on one shared H100.", "rev-vdW-DF2 relaxation of a slab, 3 runs (90 to 101 atoms): 360 to 590 s each on 16 vCPUs (AMD EPYC).", "rev-vdW-DF2 single point on a slab, with a search for lower electronic states, 4 runs (90 to 101 atoms): 38 to 9,352 s each on 16 vCPUs (AMD EPYC, Intel Xeon).", "r²SCAN+rVV10 single point on a slab, with a search for lower electronic states, 2 runs (90 to 101 atoms): 334 to 345 s each on 16 vCPUs (AMD EPYC, Intel Xeon).", "optB88-vdW single point on a slab, with a search for lower electronic states (90 atoms): 889 s on 16 vCPUs (AMD EPYC).", "RPBE single point on a slab, with a search for lower electronic states (90 atoms): 1,175 s on 16 vCPUs (AMD EPYC).", "rev-vdW-DF2 single point on a slab, with a search for lower electronic states (101 atoms): 1,220 s on 32 vCPUs (Intel Xeon).", "rev-vdW-DF2 force constants of an adsorbate by finite differences in the DFT code, 2 runs (101 atoms): 1,243 to 2,822 s each on 16 vCPUs (AMD EPYC, Intel Xeon).", "optB88-vdW single point on a slab, with a search for lower electronic states (101 atoms): 444 s on 32 vCPUs (AMD EPYC).", "RPBE single point on a slab, with a search for lower electronic states (101 atoms): 360 s on 32 vCPUs (AMD EPYC)."]}